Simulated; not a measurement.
{"formula": "MnVI6", "space_group": "C2/m", "property": "plasma frequency and Fermi velocity", "method": {"name": "r²SCAN+U+rVV10 (U = 1.7 eV on Mn and 1 eV on V)", "program": "The DFT code and BoltzTraP2 26.3.1", "known_error": "In our tests on 28 metals, its plasma frequencies missed the measured ones by 13% in the median and were mostly too high, most of all in the magnets Fe and FeSn, at 1.7 and 2.6 times the measured."}, "notes": ["BoltzTraP2 interpolated the bands from 1568 irreducible k-points. The sums over the Fermi surface are at 300 K, without spin–orbit coupling. The plasma frequency is Drude's, unscreened. All electrons are taken to have one mean free path λ, which isn't calculated. Correlations that make electrons heavier are left out.", "These figures depend on the U, and this method can leave a real Mott insulator metallic.", "These are the figures of the magnetic order that is given, and can change much with that order.", "The remaining notes are on the crystal's structure and ground state.", "r²SCAN+U+rVV10 can choose the wrong magnetic order, or give one to a crystal that really has none."], "caution": "The crystal's structure or ground state is in some doubt; see the notes after the results.", "values": {"plasma_frequency_eV": 1.3, "rms_fermi_velocity_1e5_m_per_s": 1.79, "resistivity_times_mean_free_path_1e-16_ohm_m2": 57.8, "lowest_plasma_frequency_eV": 1.05, "highest_plasma_frequency_eV": 1.42, "resistivity_times_mean_free_path_along_best_axis_1e-16_ohm_m2": 50.7, "resistivity_times_mean_free_path_along_worst_axis_1e-16_ohm_m2": 77.0, "spin_polarisation_of_current_percent": 94}, "structure": {"cell": {"a": 7.009, "b": 11.914, "c": 6.79, "beta": 91.72}, "sites": [["Mn", "2a", 0, 0, 0], ["V", "2c", 0, 0, 0.5], ["I", "4i", 0.3194, 0, 0.756], ["I", "8j", 0.1586, 0.1617, 0.2645]], "relaxed_in": "r²SCAN+U+rVV10 (U = 1.7 eV on Mn and 1 eV on V)", "starting_structure": "a calculated one from the Alexandria database"}, "ground_state": {"method": "r²SCAN+U+rVV10", "program": "dft", "energy_above_hull_meV_per_atom": 88, "magnetic_order": "ferromagnetic"}, "notes_on_the_results": {"notes": ["The plasma frequency is 1.42 eV along b, 1.39 at 13° from [101] and 1.05 at 12° from [10−1], with a root mean square of 1.30.", "The resistivity times λ is 50.7 × 10⁻¹⁶ Ω m² along b, 52.2 at 11° from [101] and 77.0 at 10° from [10−1], with a harmonic mean of 57.8.", "The mean plasma frequency is 1.28 eV for the majority spin and 0.23 eV for the minority spin, which add in squares. In these sums the two spins have 0.67 and 0.05 states per eV and atom, with root-mean-square velocities of 1.82 and 1.23 × 10⁵ m/s. With one relaxation time, the current's spin polarisation is 94%, in favour of the majority spin.", "The remaining notes are on the crystal's structure and ground state.", "The crystal's relaxation moved far from the starting structure.", "The crystal comes out as a metal with its U, which suits insulators: a U favours moments, and an order of charges or orbitals that would open a gap can be missed."]}, "run_times": {"this_property": ["r²SCAN+U+rVV10 single point with band energies, 9 runs (8 atoms, 384 k-points, spin-polarised): from 40 s (bands at 556 k-points) to 3.4 min (bands at 320 k-points) on 16 vCPUs, summing to 11 min.", "BoltzTraP2, band interpolation and Boltzmann transport, 4 runs (8 atoms, 10 bands): from 3 s (84 irreducible k-points) to 11 s (1,568 irreducible k-points) on 4 vCPUs (Intel Xeon), summing to 21 s.", "Together these used 2.9 vCPU-hours."]}}